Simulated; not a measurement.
{"material": "amorphous SiO₂/largely crystalline HfO₂ with an oxide layer of Ho", "family": "dipole layers between amorphous silica and largely crystalline hafnia", "design": {"dopant": "Ho", "codopant": null, "share": 50}, "added_cations_1e14_per_cm2": {"Ho": 7.26}, "method": "Learned potentials made this structure. NEP89 quenched the two films, and PET-MAD relaxed them, and then, with every mass set to 25 u, melted the middle of the stack at 5000 K, held it at 3200 K for 4.5 ps, cooled it to 1400 K in 9 ps and then to 100 K, and relaxed it. r²SCAN in our DFT code at 500 eV (PAW, Γ point, dipole correction) then relaxed it for up to 12 steps, towards 0.12 eV/Å. Atoms tagged 0 stayed where the potentials put them, and those tagged 2 moved as one body. The undoped stacks' and crystalline oxides' values were calculated beforehand in our DFT code, with the same PAW files. A threshold shift is the vacuum step of a blank, which is the same stack with a layer of HfO₂, less this stack's. The learned potential is poor for open 4f shells, so it melted Y in place of Ho, and only the DFT relaxation tells the two apart. There Ho is trivalent, with its 4f electrons held in the core, so their levels are left out of the gap.", "check_against_measurements": "This method missed its check: for six elements, differences between mean shifts were 0.32 V off, where 0.25 was allowed and predicting no change gives 0.44. That supports a large change's direction, and not its size. The other quantities are unchecked. No measured shift was compared for Ho.", "limits": "There is no silicon channel, gate metal or fixed charge, and the layer was put at the interface by hand. The potentials have no explicit long-range electrostatics. PET-MAD's energies favour large dipoles more than r²SCAN's do, so it probably exaggerates differences between layers. The slab's free faces can set its gap. The melt's height is fixed by an assumed volume for each oxide, which the added thickness mostly repeats.", "note": "This is one small glass. Its step scatters from glass to glass by 0.6 to 1.2 V, depending on the layer, so only the mean of many is a prediction. A state's shares are as our DFT code divides it among the atoms, and another division would give other shares.", "caution": "Some of these results are doubtful; see the notes after them.", "zero_of_the_shifts": "The blank only adds HfO₂ to HfO₂, which should shift nothing, yet its vacuum step lies 0.26 ± 0.05 V from that of the stack with no layer, for an unknown cause. So the zero of these shifts is unsure by about that much, and those from the blank were mostly more negative than the measured ones.", "threshold_shift_of_all_cells_V": {"mean": -0.288, "standard_error": 0.065, "cells": 128, "mean_from_the_stack_with_no_layer": -0.023}, "r2SCAN": {"vacuum_step_hafnia_less_silica_eV": 0.462, "slab_gap_eV": 3.573, "highest_filled_state_shares": {"O": 0.95, "Si": 0.0, "Hf": 0.05, "Ho": 0.0}, "lowest_empty_state_shares": {"O": 0.68, "Si": 0.27, "Hf": 0.0, "Ho": 0.04}, "threshold_shift_V": -1.844, "largest_force_left_eV_per_angstrom": 1.97, "dopants": {"Ho": {"effective_coordination_number": 5.27, "oxygen_bond_angstrom": 2.24, "share_of_its_oxygens_on_Si": 0.5, "share_of_its_oxygens_on_Hf": 0.59}}, "Si_O_Si_bridges": 40, "oxygens_on_one_Si": 15, "O_O_bonds": 0}, "structure_from_the_learned_potentials": {"cell_angstrom": [10.5, 10.5, 29.0], "elements": "O O O O O O O O Si O Si O O O Si O Si O O Si O Si O O Si Si Si O O O Si O O O Si O Si O O O Si O O O O O O O O Si Si Si Si O Si O O O O Si O O Si O Si O Si O O O Si Si Hf O O Hf Hf O O O O Hf O O O O O Hf O Hf O O O O Hf O O Hf O Hf O Hf O O O O O O Hf O O O O Hf Hf Hf O Hf O O Hf O O O Hf O Hf O O O Hf Hf O O Hf O Hf O O O Hf O Hf O O Ho O O O O O Ho Ho Ho O Ho Ho Ho O O Ho O O O", "tags": "00101010110110110010100000011110010101010110100010100010111100111010101121212222121221211112112121121212221122221211212211212212212211211112121111111111111111111111", "positions_angstrom": [[5.346, 7.885, 5.425], [6.791, 5.822, 5.826], [6.924, 1.942, 10.086], [0.037, 2.566, 6.641], [4.869, 5.295, 11.254], [3.437, 4.273, 8.06], [7.169, 6.494, 11.668], [1.665, 0.792, 5.673], [3.868, 8.976, 11.184], [2.305, 9.562, 14.847], [1.586, 2.216, 6.435], [7.066, 4.909, 9.566], [0.663, 9.548, 10.68], [2.336, 8.826, 7.172], [8.055, 1.362, 9.146], [1.599, 3.179, 9.784], [7.77, 0.373, 6.274], [4.191, 5.452, 5.802], [7.05, 3.858, 11.93], [1.474, 7.513, 7.648], [5.371, 1.865, 12.139], [8.383, 5.905, 6.095], [7.542, 0.557, 7.87], [5.347, 9.317, 7.622], [9.937, 8.491, 5.885], [5.214, 8.133, 8.736], [2.143, 9.734, 5.81], [1.173, 4.636, 11.77], [5.181, 8.358, 11.975], [3.961, 8.545, 9.633], [0.72, 9.367, 14.944], [5.153, 6.782, 7.821], [8.458, 3.424, 7.961], [2.842, 2.54, 12.036], [2.932, 2.97, 8.875], [3.681, 0.061, 11.342], [5.375, 6.476, 6.224], [7.925, 8.848, 12.098], [8.534, 5.994, 7.72], [2.608, 8.029, 11.676], [9.028, 3.075, 6.463], [10.298, 9.297, 13.567], [9.613, 4.943, 10.065], [8.937, 9.77, 5.975], [0.132, 7.066, 11.368], [9.098, 7.178, 5.349], [3.725, 9.862, 5.37], [1.899, 6.135, 6.868], [9.419, 1.049, 9.78], [8.52, 4.809, 8.831], [6.744, 8.041, 11.369], [2.922, 4.879, 6.629], [5.168, 9.394, 5.993], [10.449, 7.977, 7.34], [7.54, 9.118, 16.601], [0.84, 8.941, 5.106], [6.509, 8.193, 9.748], [0.086, 7.989, 15.666], [7.97, 1.434, 12.557], [1.43, 3.033, 11.368], [6.382, 10.398, 5.56], [2.355, 1.893, 7.822], [1.204, 8.082, 10.673], [4.066, 2.253, 9.791], [6.909, 2.257, 11.741], [8.192, 1.866, 5.766], [4.015, 1.662, 11.316], [2.261, 3.598, 5.838], [1.582, 7.344, 9.254], [8.988, 4.465, 5.611], [10.262, 5.499, 11.495], [6.449, 5.113, 11.085], [3.85, 2.366, 23.468], [8.94, 3.925, 19.137], [2.562, 4.119, 23.838], [5.239, 7.531, 18.682], [1.185, 4.118, 22.369], [0.063, 9.368, 22.072], [7.843, 5.861, 21.878], [7.837, 9.363, 21.877], [7.544, 4.356, 15.976], [3.847, 9.366, 23.469], [9.013, 0.661, 19.377], [5.316, 5.867, 22.071], [5.001, 7.616, 23.89], [0.262, 4.598, 15.98], [2.589, 9.366, 21.886], [2.574, 4.753, 16.338], [2.43, 5.444, 14.36], [9.208, 4.107, 17.068], [5.638, 6.164, 14.104], [7.807, 7.615, 23.83], [6.628, 0.524, 20.233], [2.259, 2.989, 15.423], [1.184, 7.619, 22.37], [6.7, 7.638, 20.209], [2.556, 0.616, 23.84], [2.222, 9.498, 19.648], [1.486, 7.594, 20.16], [3.853, 5.866, 23.466], [4.926, 7.374, 16.769], [6.436, 4.118, 22.364], [4.146, 9.047, 19.352], [10.248, 7.619, 23.894], [5.003, 4.117, 23.891], [2.559, 7.619, 23.842], [4.815, 1.221, 16.392], [1.324, 4.094, 20.293], [9.096, 9.366, 23.461], [2.593, 5.87, 21.885], [0.065, 2.368, 22.072], [5.312, 9.368, 22.074], [4.198, 2.321, 19.576], [9.098, 2.367, 23.462], [7.784, 2.34, 19.755], [10.116, 0.689, 17.596], [4.999, 0.618, 23.893], [2.22, 2.36, 19.511], [7.806, 0.619, 23.826], [10.246, 0.617, 23.89], [10.477, 7.607, 17.719], [7.322, 10.423, 15.737], [7.809, 4.12, 23.839], [6.673, 4.127, 20.27], [6.429, 0.618, 22.361], [7.839, 2.375, 21.878], [8.015, 9.335, 19.701], [0.068, 5.869, 22.077], [10.25, 4.116, 23.892], [1.358, 0.664, 20.33], [1.182, 0.618, 22.368], [9.097, 5.865, 23.464], [2.789, 4.078, 18.267], [8.888, 2.1, 16.789], [6.432, 7.618, 22.36], [4.156, 6.024, 19.458], [2.222, 5.76, 19.613], [1.628, 6.368, 17.711], [0.8, 9.39, 18.218], [2.591, 2.364, 21.887], [8.052, 5.877, 19.611], [5.313, 2.368, 22.073], [6.125, 5.993, 15.958], [9.2, 7.698, 19.636], [4.627, 4.643, 16.426], [5.048, 0.576, 18.531], [0.872, 2.116, 17.964], [9.189, 6.044, 17.812], [6.6, 9.167, 18.024], [6.569, 2.354, 18.152], [0.317, 0.246, 15.755], [8.928, 7.571, 13.784], [6.778, 2.011, 15.929], [3.92, 6.268, 12.975], [7.583, 7.737, 15.689], [2.674, 0.932, 16.099], [5.069, 4.078, 18.632], [0.77, 3.954, 14.039], [0.32, 2.254, 12.212], [6.6, 5.895, 18.224], [9.714, 0.225, 11.875], [9.598, 5.452, 12.978], [2.881, 0.495, 18.267], [8.93, 9.223, 17.491]]}, "structure_after_r2SCAN": {"cell_angstrom": [10.5, 10.5, 29.0], "elements": "O O O O O O O O Si O Si O O O Si O Si O O Si O Si O O Si Si Si O O O Si O O O Si O Si O O O Si O O O O O O O O Si Si Si Si O Si O O O O Si O O Si O Si O Si O O O Si Si Hf O O Hf Hf O O O O Hf O O O O O Hf O Hf O O O O Hf O O Hf O Hf O Hf O O O O O O Hf O O O O Hf Hf Hf O Hf O O Hf O O O Hf O Hf O O O Hf Hf O O Hf O Hf O O O Hf O Hf O O Ho O O O O O Ho Ho Ho O Ho Ho Ho O O Ho O O O", "tags": "00101010110110110010100000011110010101010110100010100010111100111010101121212222121221211112112121121212221122221211212211212212212211211112121111111111111111111111", "positions_angstrom": [[5.346, 7.885, 5.425], [6.791, 5.822, 5.826], [6.912, 1.982, 10.048], [0.037, 2.566, 6.641], [4.791, 5.317, 11.074], [3.437, 4.273, 8.06], [7.08, 6.513, 11.7], [1.665, 0.792, 5.673], [3.836, 8.96, 11.175], [2.023, 9.232, 14.602], [1.586, 2.216, 6.435], [7.088, 4.936, 9.584], [0.617, 9.503, 10.622], [2.336, 8.826, 7.172], [8.049, 1.375, 9.138], [1.589, 3.165, 9.752], [7.77, 0.373, 6.274], [4.191, 5.452, 5.802], [6.945, 3.864, 11.913], [1.474, 7.513, 7.648], [5.361, 1.79, 12.094], [8.383, 5.905, 6.095], [7.542, 0.557, 7.87], [5.347, 9.317, 7.622], [9.937, 8.491, 5.885], [5.214, 8.133, 8.736], [2.143, 9.734, 5.81], [1.106, 4.544, 11.733], [5.171, 8.407, 11.935], [3.956, 8.559, 9.616], [0.444, 9.117, 14.816], [5.153, 6.782, 7.821], [8.458, 3.424, 7.961], [2.836, 2.524, 11.99], [2.932, 2.97, 8.875], [3.597, 0.042, 11.332], [5.375, 6.476, 6.224], [7.894, 8.881, 11.962], [8.534, 5.994, 7.72], [2.588, 7.992, 11.636], [9.028, 3.075, 6.463], [10.061, 9.166, 13.432], [9.656, 4.906, 9.989], [8.937, 9.77, 5.975], [0.147, 7.002, 11.338], [9.098, 7.178, 5.349], [3.725, 9.862, 5.37], [1.899, 6.135, 6.868], [9.411, 1.037, 9.753], [8.52, 4.809, 8.831], [6.692, 8.059, 11.325], [2.922, 4.879, 6.629], [5.168, 9.394, 5.993], [10.449, 7.977, 7.34], [7.184, 8.823, 16.254], [0.84, 8.941, 5.106], [6.515, 8.165, 9.703], [-0.263, 7.725, 15.43], [7.974, 1.454, 12.487], [1.405, 2.956, 11.327], [6.382, 10.398, 5.56], [2.355, 1.893, 7.822], [1.186, 8.05, 10.659], [4.065, 2.223, 9.764], [6.878, 2.267, 11.711], [8.192, 1.866, 5.766], [3.993, 1.624, 11.284], [2.261, 3.598, 5.838], [1.585, 7.311, 9.24], [8.988, 4.465, 5.611], [10.244, 5.451, 11.433], [6.376, 5.132, 11.071], [3.318, 2.049, 23.094], [8.477, 3.548, 19.012], [2.029, 3.802, 23.464], [4.809, 7.221, 18.231], [0.652, 3.801, 21.994], [-0.47, 9.051, 21.698], [7.31, 5.544, 21.504], [7.304, 9.046, 21.503], [7.382, 3.848, 15.859], [3.314, 9.049, 23.095], [8.578, 0.279, 19.193], [4.783, 5.55, 21.696], [4.468, 7.299, 23.515], [0.039, 4.294, 15.847], [2.056, 9.049, 21.512], [2.31, 4.512, 16.079], [2.143, 5.232, 14.149], [9.144, 3.506, 17.035], [5.402, 5.709, 13.858], [7.274, 7.298, 23.456], [6.094, 0.169, 19.848], [1.963, 2.737, 15.133], [0.651, 7.302, 21.996], [6.174, 7.354, 19.833], [2.023, 0.299, 23.466], [1.763, 9.175, 19.319], [0.992, 7.286, 19.788], [3.32, 5.549, 23.092], [4.578, 6.868, 16.338], [5.903, 3.801, 21.989], [3.616, 8.776, 18.761], [9.715, 7.302, 23.519], [4.47, 3.8, 23.517], [2.026, 7.302, 23.468], [4.513, 0.815, 16.053], [0.853, 3.844, 19.936], [8.563, 9.049, 23.087], [2.06, 5.553, 21.511], [-0.468, 2.052, 21.698], [4.779, 9.051, 21.699], [3.712, 1.984, 19.249], [8.565, 2.05, 23.088], [7.308, 1.934, 19.42], [9.915, 0.372, 17.575], [4.466, 0.3, 23.519], [1.743, 2.117, 19.189], [7.273, 0.302, 23.452], [9.713, 0.3, 23.516], [10.031, 7.21, 17.493], [6.998, 10.034, 15.254], [7.276, 3.803, 23.465], [6.173, 3.793, 19.922], [5.896, 0.301, 21.987], [7.306, 2.058, 21.504], [7.507, 8.985, 19.338], [-0.465, 5.552, 21.703], [9.717, 3.799, 23.518], [0.811, 0.372, 19.889], [0.649, 0.301, 21.994], [8.564, 5.548, 23.09], [2.405, 3.789, 17.983], [8.453, 1.532, 16.729], [5.899, 7.301, 21.986], [3.757, 5.745, 19.095], [1.831, 5.476, 19.292], [1.291, 6.112, 17.395], [0.375, 8.998, 17.942], [2.058, 2.047, 21.512], [7.616, 5.484, 19.303], [4.78, 2.051, 21.699], [5.944, 5.478, 15.712], [8.702, 7.348, 19.29], [4.372, 4.199, 16.153], [4.526, 0.297, 18.164], [0.068, 2.276, 17.816], [8.919, 5.525, 17.628], [6.143, 8.87, 17.598], [6.064, 2.002, 17.851], [0.122, -0.009, 15.68], [8.723, 7.427, 13.65], [6.52, 1.643, 15.708], [3.692, 6.035, 12.85], [7.302, 7.369, 15.437], [2.448, 0.665, 15.612], [4.657, 3.738, 18.339], [0.445, 3.78, 13.894], [0.3, 2.117, 12.113], [6.214, 5.573, 17.892], [9.616, 0.108, 11.818], [9.463, 5.368, 12.836], [2.222, 0.396, 17.796], [8.522, 8.945, 17.22]]}, "notes_on_the_results": {"known_limit": "Where our DFT code holds a lanthanide's 4f shell in the core, it uses pslibrary's PAW files with an added f projector. That projector was set by agreement with VASP, so a repeat in VASP isn't wholly independent. "}, "run_times": ["melt and quench of 2 cells with the learned potential PET-MAD, 64 runs (164 atoms): 2,412 to 5,199 s each on 4 vCPUs (AMD EPYC, Intel Xeon).", "r²SCAN relaxation in our DFT code, 128 runs (164 atoms): 117 to 1,041 s each on 16 vCPUs (AMD EPYC, Intel Xeon).", "HSE06 single point in our DFT code, 4 runs (164 atoms): 493 to 879 s each on 16 vCPUs (AMD EPYC, Intel Xeon)."]}